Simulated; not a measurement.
{"formula": "La4Mg3Fe", "space_group": "P4/mmm", "property": "magnetic moments under pressure", "method": {"name": "r²SCAN, from cells of slightly less and more volume with the shape and atoms relaxed, at 0 K", "program": "dft", "known_error": "In our tests of r²SCAN on three strongly magnetic metals, the net moment's fall with pressure was within 12% of the measured one in two of them, but three times too small in YFe₂, and in 29 crystals whose d ln m/d ln V was 1 or more, another meta-GGA found no magnetic order in half, and typically differed by a factor of two in the rest."}, "notes": ["The remaining notes are on the crystal's structure and ground state.", "r²SCAN puts the magnetic metals Cr, Fe and Co too low in energy beside many of their compounds, so one that has been made can seem unstable, most of all where that element is among its competing phases.", "r²SCAN can give a metal moments that are too large, or that the real one lacks, and can choose the wrong order."], "caution": "Some of these results are doubtful; see the notes after them.", "values": {"log_moment_slope_with_log_volume": 0.43, "hydrostatic_bulk_modulus_GPa": 35.4}, "structure": {"cell": {"a": 3.844, "c": 16.14}, "sites": [["La", "2g", 0, 0, 0.1293], ["La", "2g", 0, 0, 0.3944], ["Mg", "1c", 0.5, 0.5, 0], ["Mg", "2h", 0.5, 0.5, 0.259], ["Fe", "1d", 0.5, 0.5, 0.5]], "relaxed_in": "r²SCAN", "starting_structure": "a guess, made by putting other elements into a known structure and scaling its cell"}, "ground_state": {"method": "r²SCAN", "program": "dft", "energy_above_hull_meV_per_atom": 109, "magnetic_order": "antiferromagnetic"}, "notes_on_the_results": {"notes": ["Those differ slightly, which adds to the error of any difference between the runs, and can by itself fail a check.", "With 2% less and more volume (steps of 0.02 in ln V), and the shape and atoms relaxed, in the same magnetic order, the pressure changes by +0.73 and −0.68 GPa, which is a bulk modulus of 35.4 GPa. Each 1% of volume changes a by 0.34% and c by 0.33%.", "The integral of the spin density's size, which is 0.58 μB per atom, changes by −0.89% when squeezed and by +0.84% when stretched, so d ln m/d ln V is 0.43.", "The remaining notes are on the crystal's structure and ground state.", "The crystal's relaxation moved far from the starting structure."]}, "run_times": {"this_property": ["r²SCAN relaxation in a fixed cell, 3 runs (16 atoms, 196 k-points, spin-polarised): from 97 s to 3.1 min (both of those: 2 steps) on 16 vCPUs (Intel Xeon), summing to 7.8 min.", "r²SCAN relaxation in a fixed cell, 2 runs (16 atoms, 196 k-points, spin-polarised): 65 s (2 steps) and 83 s (3 steps) on 16 vCPUs (Intel Xeon).", "Together these used 2.7 vCPU-hours."]}}